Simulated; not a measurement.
{"fragment": "AlHI2", "formula": "AlHI2", "face": "Ni₂Al₃(10-11)", "about": "Part of a network of reactions for the thermal atomic layer deposition of Ni2Al3 on itself. The slab was cut from the crystal at rev-vdW-DF2's lattice (a = 4.023, c = 4.895 Å), and is 8.5 Å thick, with its lowest 56% of atoms held and Al outermost. In rev-vdW-DF2 it had the lowest surface energy of 27 endings of 9 low-index faces that aren't polar, each in its smallest cell, at chemical potentials midway between those of the film's equilibria with its two neighbouring solids. In rev-vdW-DF2's tests of this slab with Cl, CO and an adatom, a finer k-mesh than the energies' moved an energy of adsorption by up to 0.01 eV (0.9%), a wider cell (where the site was the same) by 0.01 eV (0.9%), and more held layers by 0.04 eV (2.9%), where the percentages are of those energies' mean size.", "method": "Plane-wave PAW DFT. rev-vdW-DF2 made the structures and vibrations, from starts that learned potentials proposed, and r²SCAN+rVV10, optB88-vdW and RPBE are single points on those structures. optB88-vdW is close kin to rev-vdW-DF2, so their agreement shows little, and RPBE has no dispersion, so it binds large fragments too weakly. A star marks what is adsorbed. Each fragment is alone in its cell on a clean face, where a film that grows is crowded and rough. Energies are electronic, with no zero-point energy unless they say so. The slab is Al60Ni30, with its lowest 50 atoms held, in a cell of 1.21 nm² by 25 Å, with a dipole correction. Its k-mesh is 2×2 shifted for structures and 3×3 for energies, which are extrapolated from a Gaussian smearing of 0.2 eV. Each energy had a search for lower electronic states. rev-vdW-DF2's also tested for a magnet, and the other methods have spin only where it found one. Free molecules and solids were relaxed in rev-vdW-DF2 too, in cells and meshes of their own, and each method has one cutoff for them and the slab. Atoms count as bonded within 1.22 times the sum of their covalent radii plus 0.1 Å, and hollows of different stacking aren't told apart. Wavenumbers are with the slab held still, so by the reduced mass the stretch of a bond to one of its atoms is too low, by up to about half where that atom is much the lighter.", "search": "The learned potential PET-MAD relaxed 112 starts, which were made by docking it at random sites. It then tried 64 changes to the lowest. Another learned potential relaxed 144 more starts. DFT relaxed 5 of the proposed structures.", "known_errors": ["Against 9 binding energies of H, O and small molecules on Ru, Rh and Ir, derived from measurements, the mean absolute error was 0.33 eV (29% of the mean size) in rev-vdW-DF2, 0.49 (43%) in r²SCAN+rVV10, 0.33 (29%) in optB88-vdW and 0.29 (25%) in RPBE. In rev-vdW-DF2, all of them were too strong. RPBE's error is mostly that of NH₃ and two alkanes, which it binds too weakly or not at all. In rev-vdW-DF2, 7 differences between them of over 0.2 eV (0.61 on average) were 25% off, and 100% had the right sign. So rev-vdW-DF2 missed our pass mark (0.2 eV and 25%, with differences under 50% off and 85% right in sign). Trends between faces are barely tested. No measured case had a halogen, a precursor or a large ligand, or was on Mo or a compound.", "In all 26 whole reactions that were checked against tabulated enthalpies (of metal halides, carbonyls and RuO₄), all four methods put the way from the gaseous precursor to the film too far uphill, by a mean 1.6 to 1.9 eV a molecule (47% to 57% of the mean size). Their spread doesn't show this error, and how it's shared among the steps is unknown.", "A random 75 early fragments were searched again, about three times as hard and from another seed. In rev-vdW-DF2 that found a state over 0.1 eV lower (3% of a mean formation energy) in 6 of them, by at most 0.8 eV. The larger ones among them had had about 50 to 65 starts on PET-MAD, where later ones have 112."], "first_starts_that_became_something_else_on_PET-MAD": {"AlHI* + I*": 20, "AlH* + 2 I*": 12, "AlI* + H* + I*": 5, "Al* + H* + 2 I*": 2}, "adsorption_energy_eV": {"reaction": "AlHI2(g) → AlHI2*", "rev-vdW-DF2": -2.71, "r²SCAN+rVV10": -2.81, "optB88-vdW": -2.78, "RPBE": -1.87, "range": "0.94 eV, 37% of their mean size (0.10 eV without RPBE)", "signs": "agree"}, "formation_energy_eV": {"reaction": "Al(solid) + 2 HI(g) → AlHI2* + 0.5 H2(g)", "rev-vdW-DF2": -4.13, "r²SCAN+rVV10": -4.27, "optB88-vdW": -4.41, "RPBE": -3.32, "range": "1.09 eV, 27% of their mean size (0.28 eV without RPBE)", "signs": "agree"}, "desorption": {"about": "Whole, by detailed balance with an ideal gas, assuming that every collision sticks with no barrier, on 15 sites a nm². It may react sooner. The adsorbate's atoms vibrate harmonically on a rigid slab, with imaginary modes and those under 50 cm⁻¹ raised to that, which understates the entropy of what is loosely bound.", "°C": [200, 300, 400], "rev-vdW-DF2_zero_point_change_on_adsorbing_eV": 0.01, "free_energy_of_adsorption_at_10_Pa_eV": {"rev-vdW-DF2": [-1.38, -1.11, -0.85], "r²SCAN+rVV10": [-1.48, -1.22, -0.95], "optB88-vdW": [-1.45, -1.18, -0.92], "RPBE": [-0.54, -0.28, -0.01]}, "log10_rate_constant_per_s": {"rev-vdW-DF2": [-11.0, -6.1, -2.8], "r²SCAN+rVV10": [-12.1, -7.0, -3.5], "optB88-vdW": [-11.7, -6.7, -3.3], "RPBE": [-2.1, 1.2, 3.5], "range": [10.0, 8.2, 7.0], "range_without_RPBE": [1.1, 0.9, 0.7]}}, "in_rev-vdW-DF2": {"bonded": "Al to 1 Al; I to 1 Al (×2)", "bonds_to_the_slab_Å": {"Al1–Al(s)": [2.54], "I3–Al(s)": [2.78], "I4–Al(s)": [2.78]}, "own_bonds_Å": {"Al1–H2": 1.59, "Al1–I3": 2.74, "Al1–I4": 2.74}, "bader_charge_e": -1.14, "bader_charges_e": {"Al1": 1.05, "H2": -0.7, "I3": -0.75, "I4": -0.75}, "work_function_eV": {"clean": 3.87, "with_it": 4.36}, "largest_move_of_a_slab_atom_Å": 0.25, "wavenumbers_cm-1": "23 34 45 61 82 88 194 209 249 470 495 1843", "poses_and_their_eV_above_it_on_the_structures_mesh": [["Al to 1 Al; I to 1 Al (×2)", 0.0], ["Al to 2 Al; H to 1 Al; I to 1 Al", 0.08], ["Al to 4 Al; H to 1 Al; I to 2 Al (×2)", 0.16], ["Al to 2 Al; H to 1 Al; I to 1 Al", 0.21], ["Al to 4 Al and 1 Ni; H to 1 Al; I to 1 Al (×2)", 0.38]], "structure_Å": "Al1 0.00 0.00 2.64; H2 0.46 0.77 3.96; I3 -2.71 -0.36 2.90; I4 0.97 -2.55 2.90; Al(s) 0.12 0.20 0.11; Al(s) -2.77 -0.74 0.14; Al(s) 0.66 -2.79 0.14"}, "run_times": ["a search for a fragment's poses with the learned potential PET-MAD (94 atoms): 672 s on 16 vCPUs (Intel Xeon).", "relaxations with a learned potential, and not DFT (94 atoms): 13 s on one shared H100.", "rev-vdW-DF2 relaxation of a slab, 6 runs (90 to 94 atoms): 31 to 244 s each on 16 vCPUs (AMD EPYC, Intel Xeon).", "rev-vdW-DF2 single point on a slab, with a search for lower electronic states, 4 runs (90 to 94 atoms): 43 to 650 s each on 16 vCPUs (Intel Xeon).", "r²SCAN+rVV10 single point on a slab, with a search for lower electronic states, 2 runs (90 to 94 atoms): 135 to 153 s each on 16 vCPUs (AMD EPYC).", "optB88-vdW single point on a slab, with a search for lower electronic states, 2 runs (90 to 94 atoms): 32 to 111 s each on 16 vCPUs (AMD EPYC, Intel Xeon).", "RPBE single point on a slab, with a search for lower electronic states, 2 runs (90 to 94 atoms): 42 to 62 s each on 16 vCPUs (AMD EPYC, Intel Xeon).", "rev-vdW-DF2 force constants of an adsorbate by finite differences in the DFT code (94 atoms): 314 s on 16 vCPUs (AMD EPYC)."]}